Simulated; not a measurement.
{"formula": "CuAlSe2", "space_group": "I-42d", "property": "point defect", "of": {"defect": "Mg on Al's site"}, "method": {"name": "r²SCAN supercell at one k-point, searched from several starting structures in PBEsol, corrected for its size, and set against HSE06's band edges", "program": "VASP 6.6.1, with our DFT code for the band edges and the permittivity, and pydefect 0.10.1 for the correction", "known_error": "Twenty-four acceptors' levels were 0.26 eV from measured ones on average, and mostly too deep; formation energies were 0.5 eV off for Schottky and Frenkel pairs, nearly all in halides, and a like calculation of neutral oxygen vacancies was 0.8 eV off."}, "notes": ["Charges from +1 to −1 were calculated, in a supercell of 48 atoms whose images lie 10.4 Å apart. There, at one k-point, VASP relaxed six defect structures with PBEsol, and then, with r²SCAN, the best at each charge that the defect held. A relaxation stops, often at its first step in the second functional, once it is predicted to gain under 4 meV more in the first or 8 meV in the second, and that gain is counted. One that runs out of steps may have up to 50 meV left. The size correction (after Kumagai and Oba) uses a static permittivity of 8.8 to 9.0 by axis.", "Only the nearest neighbours are listed, so longer bonds may be left out.", "The remaining notes are on the crystal's structure and ground state.", "r²SCAN puts Cu's and Ag's filled d levels too high, so such a compound's gap is typically 0.6 to 1.1 eV too narrow, and can close."], "values": {"host_band_gap_eV": 2.28, "stable_charges": [0, -1], "transition_levels": [{"charges": "0/-1", "above_valence_band_eV": 0.11, "below_conduction_band_eV": 2.17, "kind": "shallow acceptor"}], "formation_energy_with_fermi_level_at_valence_band_top_eV": {"0": 0.96, "-1": 1.07}, "formation_energy_with_fermi_level_in_mid_gap_eV": -0.07, "growth_for_these_energies": {"favours_the_defect": "most", "chemical_potentials_from_elements_at_0_K_eV": {"Mg": -2.62, "Al": -2.26}, "in_equilibrium_with": ["solid Cu₂AlSe₃ from OQMD", "solid MgSe from the Materials Project"]}}, "structure": {"cell": {"a": 5.595, "c": 11.046}, "sites": [["Cu", "4a", 0, 0, 0], ["Al", "4b", 0, 0, 0.5], ["Se", "8d", 0.2526, 0.25, 0.125]], "relaxed_in": "r²SCAN", "starting_structure": "a measured one from the Crystallography Open Database"}, "ground_state": {"method": "r²SCAN", "program": "our DFT code", "energy_above_hull_meV_per_atom": 0, "magnetic_order": "none"}, "notes_on_the_results": {"notes": ["Aligned by the mean electrostatic potential, HSE06's valence-band top lies 0.70 eV below r²SCAN's, and its conduction-band bottom 0.07 eV above r²SCAN's, whose gap is 1.51 eV with the supercell's settings. Unless it is said below, a deep level stays put while those edges move, so its depth changes by that edge's shift.", "The level (0/−1) is shallow: no deeper state of its hole was found by a search that began in PBEsol, and a hydrogen-like model with a calculated band mass of 0.65 free-electron masses binds it by roughly 0.11 eV.", "At a charge of −1, it has 4 Se at 2.51 Å, where Al had 4 Se at 2.40 Å.", "With the Fermi level less than 1.21 eV below the conduction-band bottom its energy is below zero, so it would form until it had pushed the Fermi level back."]}, "run_times": {"this_property": ["Our DFT code, r²SCAN single point (8 atoms, 75 k-points): 9 s on 4 vCPUs (Intel Xeon).", "Our DFT code, HSE06 single point with band energies (8 atoms, 75 k-points, bands at 1 k-point): 74 s on 16 vCPUs (Intel Xeon).", "Our DFT code, r²SCAN single point with band energies (8 atoms, 147 k-points, bands at 4 k-points): 14 s on 4 vCPUs (Intel Xeon).", "Our DFT code, r²SCAN DFPT Γ-point phonons, permittivity and Born charges with their ground state (8 atoms, 5×5×5 k-mesh, 6×6×6 k-mesh for the field's response in a reduced basis): 4.8 min on 16 vCPUs (Intel Xeon).", "pydefect, finite-size charge corrections, 6 runs: 2 s each on 4 vCPUs (AMD EPYC), summing to 12 s.", "Its runs, timed or not, include those on the perfect crystal, and any on an element, but not those behind its hull of competing phases."]}}